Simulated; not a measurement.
{"formula": "SrCaAgSb", "space_group": "F-43m", "property": "spin–orbit splittings at the band edges", "method": {"name": "r²SCAN with spin–orbit coupling", "program": "dft", "known_error": "In our tests on 11 semiconductors with no atom heavier than tellurium, r²SCAN's split-off energies were typically 5% under the measured ones (in Carrier and Wei, arXiv:cond-mat/0403409), while its gaps are usually too narrow, and its spin splittings have had only one test against measurement (Sakano et al., arXiv:1205.3005)."}, "notes": ["The bands, and so the gap, were made self-consistent with spin–orbit coupling, with no atom moved.", "Coordinates of k are in the reciprocal axes of the conventional cell."], "caution": "The crystal's structure or ground state is in some doubt; see the notes after the results.", "structure": {"cell": {"a": 7.694}, "sites": [["Sr", "4a", 0, 0, 0], ["Ca", "4b", 0.5, 0.5, 0.5], ["Ag", "4c", 0.25, 0.25, 0.25], ["Sb", "4d", 0.75, 0.75, 0.75]], "relaxed_in": "r²SCAN+rVV10", "starting_structure": "a calculated one from the Alexandria database"}, "values": {"r²SCAN_gap_without_the_coupling_eV": 0.15, "r²SCAN_gap_with_the_coupling_eV": 0.14, "valence_top_at": "near k = (0.51, 0.5, 0.49)", "conduction_bottom_at": "near k = (0.38, 0, 0)", "valence_spin_splitting_meV": 12, "valence_spin_splitting_coefficient_α_eV_Å": 0.99, "conduction_spin_splitting_meV": 0}, "ground_state": {"method": "r²SCAN+rVV10", "program": "dft", "energy_above_hull_meV_per_atom": 113, "magnetic_order": "none"}, "notes_on_the_results": {"notes": ["Without the coupling, neither edge is a threefold level that lies clear of the other bands, so no split-off energy is given.", "Spins at the valence edge: the band's two branches lie 12 meV apart. The edge lies 0.006 Å⁻¹ from L, where time reversal makes them meet, and 2.7 meV higher than the band there. Near L they part by 2αk, with a linear coefficient α of 0.99 eV Å across [1 1 1] and next to nothing along it. The spins circle round the point at right angles to k, in Rashba's pattern. Their component along any one axis makes up at most 50% of their squared length, with each direction of k weighted by its splitting squared. The points that are equivalent to it, or nearly, have other axes, and over them all the share is 33%. Rashba's pattern makes up 100% of the spins' squared length, with the same weights.", "Spins at the conduction edge: the band's two branches lie within 1 meV of each other. The edge is a valley away from the k-points at which time reversal makes them meet, so it has no linear coefficient. Of such points the band comes nearest to the edge at L, 106 meV higher, near which its branches part by 2αk, with α of 2.30 eV Å across [1 1 1] and next to nothing along it.", "The remaining notes are on the crystal's structure and ground state.", "In r²SCAN+rVV10, a gap as narrow as this crystal's is often half the real one, or less."]}, "run_times": {"this_property": ["r²SCAN single point, 2 runs (4 atoms): 6 s (5×5×5 k-mesh) and 10 s (7×7×7 k-mesh) on 4 vCPUs (AMD EPYC).", "r²SCAN single point with band energies, 6 runs (4 atoms, 6×6×6 k-mesh): from 6 s (bands at 6 k-points) to 11 s (bands at 42 k-points) on 4 vCPUs (AMD EPYC), summing to 57 s.", "r²SCAN+SOC single point with band energies (4 atoms, 5×5×5 k-mesh, with a search for the band edges over many further k-points): 16 s on 16 vCPUs (AMD EPYC).", "Together these used 9.1 vCPU-minutes."]}}